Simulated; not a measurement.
{"formula": "HfZrBiP", "space_group": "P6_3mc", "property": "Bader charges", "method": {"name": "r²SCAN, with Bader's analysis of the density", "program": "our DFT code", "known_error": "In our tests on over 100 crystals, our DFT code's and VASP's mean charges of an element differed by 0.01 e in the median, and by about 0.3 e at most, in perchlorates, where our DFT code's match a calculation with all the electrons."}, "notes": ["A Bader charge is not an oxidation state: in a salt it's usually smaller, and in an alloy it also counts how the atoms share the space.", "Our own script averages the atoms' charges, and gives any maximum of the density on a bond between two like atoms of a non-metal or metalloid to those atoms.", "Electrons between the atoms, as in an electride, count as an atom's unless the density has a maximum there.", "The values leave out spin–orbit coupling."], "values": {"mean_charges_e": {"Hf": 1.6, "Zr": 1.54, "Bi": -1.17, "P": -1.97}, "mean_basin_volumes_Å3": {"Hf": 14.8, "Zr": 15.1, "Bi": 32.7, "P": 23.9}}, "structure": {"cell": {"a": 3.852, "c": 13.464}, "sites": [["Hf", "2b", "1/3", "2/3", 0], ["Zr", "2b", "1/3", "2/3", 0.303], ["Bi", "2b", "1/3", "2/3", 0.6503], ["P", "2a", 0, 0, 0.4039]], "relaxed_in": "r²SCAN", "starting_structure": "a calculated one from the Open Quantum Materials Database"}, "ground_state": {"method": "r²SCAN", "program": "our DFT code", "energy_above_hull_meV_per_atom": 0, "magnetic_order": "none"}, "run_times": {"this_property": ["Our DFT code, r²SCAN single point with Bader charges (8 atoms, 676 k-points): 27 s on 4 vCPUs (AMD EPYC)."]}}